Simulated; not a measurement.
{"formula": "Ti3RuIr2", "space_group": "P4/mmm", "property": "Mössbauer parameters", "of": {"nucleus": "193Ir"}, "method": {"name": "r²SCAN", "program": "dft", "known_error": "These runs use's own PAW data, which differ from the ground state's."}, "notes": ["Spin–orbit coupling is left out, which can move the gradients at and beside Ir. In our tests it moved some heavy elements' by next to nothing, and Bi's in Bi₂Se₃ by over half."], "structure": {"cell": {"a": 2.99, "c": 9.895}, "sites": [["Ti", "1a", 0, 0, 0], ["Ti", "2g", 0, 0, 0.3421], ["Ru", "1d", 0.5, 0.5, 0.5], ["Ir", "2h", 0.5, 0.5, 0.1772]], "relaxed_in": "r²SCAN", "starting_structure": "a calculated one from the Alexandria database"}, "values": {"sites": {"Ir": {"isomer_shift_mm_per_s": 1.2, "quadrupole_splitting_mm_per_s": -0.18, "Vzz_1e21_V_per_m2": -1.18, "asymmetry": 0, "Vzz_axis": "along c"}}}, "ground_state": {"method": "r²SCAN", "program": "dft", "energy_above_hull_meV_per_atom": 49, "magnetic_order": "none"}, "notes_on_the_results": {"notes": ["The parameters are for atoms at rest. Velocities are for the γ ray of 73 keV. The splitting has the sign of eQVzz, for the ground level's tabulated quadrupole moment Q of +751 mb (Stone, IAEA, INDC(NDS)-0833, 2021).", "At Ir, a coarser mesh of k-points changes the quadrupole splitting by 0.01 mm/s.", "By Löwdin's projections in the DFT code, Ir's d orbitals hold 8.00 electrons, and dxy + dx²−y² − (dxz + dyz)/2 − dz² is −0.10, with z along the axis of Vzz. These counts move charge from anions to cations, so they compare only between sites with like neighbours, and to about 0.03 electron. A positive imbalance makes Vzz more positive, but uneven p orbitals, which aren't counted, often outweigh it.", "The isomer shift is against Ir metal, from the density at the nucleus by a straight line that is fitted to the measured shifts of 7 sites. So few sites make the known error itself unsure, and five of them are complex ions, which we calculated in salts of our own choice."]}, "run_times": {"this_property": ["r²SCAN single point with electric field gradients (6 atoms, 4,332 k-points): 41 s on 4 vCPUs (Intel Xeon).", "r²SCAN single point with electric field gradients on a coarser k-mesh as a check (6 atoms, 2,048 k-points): 27 s on 4 vCPUs (Intel Xeon).", "r²SCAN single point (6 atoms, 972 k-points): 16 s on 4 vCPUs (AMD EPYC).", "Together these used 5.6 vCPU-minutes."]}}